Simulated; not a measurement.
{"formula": "Hf5Ga2Bi", "space_group": "I4/mcm", "property": "orbital make-up of the electronic states", "method": {"name": "r²SCAN, with Löwdin's projections of the states", "program": "our DFT code", "known_error": "In our tests on 61 crystals, our DFT code and VASP agreed within 0.05 eV on a centre and 1 point on a share nine times in ten, but another choice of orbitals often changes a share by 10 to 60% of itself, and typically moves a centre by 0.1 eV, or by 0.3 for an early metal's d and 0.7 for a metal's p."}, "notes": ["Our DFT code projects the states on free atoms' orbitals, made orthogonal by Löwdin's method, and our own script averages over energy, so counts and shares are approximate.", "A shell's centre is the mean energy of the middle 80% of its filled states, over all its element's atoms, and its marks are the means around their 10% and 90% points. Its count includes its share of the bonds, so a formally empty shell has one too.", "Energies are from the Fermi level, and states are counted down to −17 eV. A shell may have gaps between its marks, so its centre is a mean and needn't be a level. Weight in a distant band can pull a mark far out, and the centre too.", "Densities of states are of both spins, and are converged to about 5%, except beside narrow peaks and in dips. Those at the Fermi level are averaged over about 0.1 eV, so beside a steep edge they take in its tail.", "The rest of the states lies in shells that aren't named, such as most elements' outer s, or in no orbital, as between the atoms. Most metals' empty p shells aren't projected on, so their neighbours' counts and shares take in part of that weight.", "These states are calculated without spin–orbit coupling, which would split Bi 6p and Hf 5d."], "values": {"filled_shells": {"Hf 5d": {"electrons_per_atom": 3.1, "centre_eV": -1.68, "lower_mark_eV": -5.4, "upper_mark_eV": -0.2}, "Ga 4s": {"electrons_per_atom": 1.1, "centre_eV": -6.73, "lower_mark_eV": -8.4, "upper_mark_eV": -3.3}, "Ga 4p": {"electrons_per_atom": 2.5, "centre_eV": -2.44, "lower_mark_eV": -5.9, "upper_mark_eV": -0.7}, "Bi 6s": {"electrons_per_atom": 1.5, "centre_eV": -12.15, "lower_mark_eV": -12.5, "upper_mark_eV": -9.6}, "Bi 6p": {"electrons_per_atom": 3.5, "centre_eV": -3.86, "lower_mark_eV": -5.5, "upper_mark_eV": -1.9}}, "states_at_the_fermi_level_per_eV_per_atom": 0.82, "mean_states_per_eV_per_atom_in_ranges_from_the_fermi_level": {"−1.5 to 0 eV": 0.84, "−0.3 to 0 eV": 1.05, "0 to 0.3 eV": 0.76, "0 to 1.5 eV": 0.46}, "shares_at_the_fermi_level_percent": {"Hf 5d": 86, "Ga 4p": 7, "Bi 6p": 1, "the rest": 5}, "states_at_the_fermi_level_per_eV_per_atom_of_its_element": {"Hf 5d": 1.13, "Ga 4s": 0.01, "Ga 4p": 0.23, "Bi 6s": 0.011, "Bi 6p": 0.081}}, "structure": {"cell": {"a": 7.218, "c": 12.525}, "sites": [["Hf", "4c", 0, 0, 0], ["Hf", "16l", 0.1556, 0.6556, 0.1477], ["Ga", "8h", 0.3605, 0.8605, 0], ["Bi", "4a", 0, 0, 0.25]], "relaxed_in": "r²SCAN", "starting_structure": "a calculated one from the Alexandria database"}, "ground_state": {"method": "r²SCAN", "program": "our DFT code", "energy_above_hull_meV_per_atom": 39, "magnetic_order": "none"}, "notes_on_the_results": {"notes": ["Within 1.5 eV of the Fermi level the density of states, per eV and atom and averaged over about 0.1 eV, is highest (1.33) at −0.45 eV. It stays above half of that from −0.78 to +0.38 eV. Within 1.5 eV of the Fermi level it is lowest (0.16) at +1.20 eV."]}, "run_times": {"this_property": ["Our DFT code, r²SCAN single point with density of states (16 atoms, 6×6×6 k-mesh, 11×11×11 k-mesh for the density of states): 1.7 min on 16 vCPUs (Intel Xeon)."]}}